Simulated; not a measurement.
{"formula": "TmIr3B2", "space_group": "P6/mmm", "property": "orbital make-up of the electronic states", "method": {"name": "r²SCAN, with Löwdin's projections of the states", "program": "our DFT code", "known_error": "In our tests on 61 crystals, our DFT code and VASP agreed within 0.05 eV on a centre and 1 point on a share nine times in ten, but another choice of orbitals often changes a share by 10 to 60% of itself, and typically moves a centre by 0.1 eV, or by 0.3 for an early metal's d and 0.7 for a metal's p."}, "notes": ["Our DFT code projects the states on free atoms' orbitals, made orthogonal by Löwdin's method, and our own script averages over energy, so counts and shares are approximate.", "A shell's centre is the mean energy of the middle 80% of its filled states, over all its element's atoms, and its marks are the means around their 10% and 90% points. Its count includes its share of the bonds, so a formally empty shell has one too.", "Energies are from the Fermi level, and states are counted down to −12 eV, or −17 for Tm 5d and B 2p. A shell may have gaps between its marks, so its centre is a mean and needn't be a level. Weight in a distant band can pull a mark far out, and the centre too.", "Densities of states are of both spins, and are converged to about 5%, except beside narrow peaks and in dips. Those at the Fermi level are averaged over about 0.1 eV, so beside a steep edge they take in its tail.", "The rest of the states lies in shells that aren't named, such as most elements' outer s, or in no orbital, as between the atoms. Most metals' empty p shells aren't projected on, so their neighbours' counts and shares take in part of that weight.", "The d shell of Tm is wide enough to take in part of the neighbours' states, so its weight in the filled states and at the Fermi level can be too high.", "These states are calculated without spin–orbit coupling, which would split Ir 5d.", "The remaining notes are on the crystal's structure and ground state.", "Tm is calculated as trivalent, with its 4f electrons held in the core, so their moment and levels are left out. Its PAW file is pslibrary's, regenerated with an added f projector that was set by agreement with VASP.", "The ground state's values with spin–orbit coupling are our DFT code's without it, plus the changes that VASP finds in r²SCAN, since our DFT code can't add it with our PAW files that hold 4f electrons in the core."], "structure": {"cell": {"a": 5.42, "c": 3.112}, "sites": [["Tm", "1a", 0, 0, 0], ["Ir", "3g", 0.5, 0, 0.5], ["B", "2c", "1/3", "2/3", 0]], "relaxed_in": "r²SCAN", "starting_structure": "a calculated one from the Materials Project"}, "values": {"filled_shells": {"Tm 5d": {"electrons_per_atom": 2.1, "centre_eV": -3.37, "lower_mark_eV": -7.7, "upper_mark_eV": -0.7}, "Ir 5d": {"electrons_per_atom": 7.8, "centre_eV": -3.8, "lower_mark_eV": -7.1, "upper_mark_eV": -1.3}, "B 2p": {"electrons_per_atom": 2.5, "centre_eV": -5.19, "lower_mark_eV": -8.0, "upper_mark_eV": -1.6}}, "states_at_the_fermi_level_per_eV_per_atom": 0.28, "mean_states_per_eV_per_atom_in_ranges_from_the_fermi_level": {"−1.5 to 0 eV": 0.45, "−0.3 to 0 eV": 0.27, "0 to 0.3 eV": 0.28, "0 to 1.5 eV": 0.3}, "shares_at_the_fermi_level_percent": {"Ir 5d": 60, "B 2p": 15, "Tm 5d": 11, "the rest": 14}, "states_at_the_fermi_level_per_eV_per_atom_of_its_element": {"Tm 5d": 0.18, "Ir 5d": 0.33, "B 2p": 0.13}}, "ground_state": {"method": "r²SCAN", "program": "our DFT code", "energy_above_hull_meV_per_atom": 5, "magnetic_order_without_4f_moments": "none"}, "notes_on_the_results": {"notes": ["Within 1.5 eV of the Fermi level the density of states, per eV and atom and averaged over about 0.1 eV, is highest (0.80) at −1.45 eV. Within 1.5 eV of the Fermi level it is lowest (0.26) at −0.25 eV."]}, "run_times": {"this_property": ["Our DFT code, r²SCAN single point with density of states (6 atoms, 704 k-points, 4,116-point k-mesh for the density of states): 23 s on 4 vCPUs (AMD EPYC)."]}}